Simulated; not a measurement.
{"formula": "Li2Cu2TeO6", "space_group": "C2/m", "property": "magnetic ground state among collinear orders", "method": {"name": "r²SCAN", "program": "dft", "known_error": "On insulators without a U in our tests, it told rightly whether a magnet has a net moment or is an antiferromagnet in 124 of 135, missed measured ordered moments by 0.4 μB on average, and gave an order to 9 of 22 that really have none. Its competing phases and elements may have used one too. Put on one zero, their energies agreed within 0.13 meV per atom in nine of ten, but about one magnetic run in fifty ended in another state."}, "notes": ["The moments are spins alone, and a site's is that within a sphere whose radius is about 0.4 of its atom's shortest bond.", "A label such as O1 counts that element's sites, in the structure's order.", "The values with spin–orbit coupling rest on a further run, with no atom moved and the spins started along c. All the others leave it out."], "caution": "Some of these results are doubtful; see the notes after them.", "values": {"magnetic_order": "antiferromagnetic", "kind_of_order_is_decided_in_this_method": true, "net_moment_μB_per_formula_unit": 0.0, "site_moments_μB": {"Cu": [0.65, -0.65], "O1": [0.12, -0.12], "O2": [0.09, -0.09]}, "with_spin_orbit": {"sizes_of_spin_moments_μB": {"Cu": 0.65}}, "without_it_on_the_same_k_points": {"sizes_of_spin_moments_μB": {"Cu": 0.65}}, "list_of_orders": [{"order": "the ground state's order (spins opposed in none of the Cu–Cu pairs at 2.81 Å, half at 3.21 Å and none at 5.35 Å)", "energy_meV_per_magnetic_atom": -13.6}, {"order": "spins opposed in none of the Cu–Cu pairs at 2.81 Å, half at 3.21 Å and all at 5.35 Å", "energy_meV_per_magnetic_atom": -13.4}, {"order": "spins opposed in all of the Cu–Cu pairs at 2.81 Å, all at 3.21 Å and all at 5.35 Å", "energy_meV_per_magnetic_atom": -8.6}, {"order": "spins opposed in all of the Cu–Cu pairs at 2.81 Å, all at 3.21 Å and none at 5.35 Å", "energy_meV_per_magnetic_atom": -8.2}, {"order": "parallel spins", "energy_meV_per_magnetic_atom": 0}]}, "structure": {"cell": {"a": 5.685, "b": 8.59, "c": 5.356, "beta": 115.76}, "sites": [["Li", "4g", 0, 0.1999, 0], ["Cu", "4h", 0, 0.3366, 0.5], ["Te", "2c", 0, 0, 0.5], ["O", "4i", 0.2374, 0, 0.3202], ["O", "8j", 0.1936, 0.1662, 0.7444]], "relaxed_in": "r²SCAN", "starting_structure": "a calculated one from the Materials Project"}, "ground_state": {"method": "r²SCAN", "program": "dft", "energy_above_hull_meV_per_atom": 16}, "notes_on_the_results": {"notes": ["By their coarse meshes of k-points, the list's energies can be several meV off.", "Spins are parallel out to 2.81 Å, and opposed in half of the Cu–Cu pairs at 3.21 Å. The spins form (110) layers 1.4 to 3.0 Å apart, two up and two down.", "This is the lowest state found from 13 collinear starts. The list's distances and energies, per Cu, are from rougher runs with fewer k-points, on the structure relaxed from parallel spins. With the two compared states relaxed and with the full k-points, this state lies 13.6 meV per Cu below parallel spins. The list leaves out further states, from −6.6 up.", "Without a U, the gap in r²SCAN of a compound with moments on an open d shell can be several times too narrow."]}}